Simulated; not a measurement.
{"formula": "Zr5Sb3", "space_group": "Pnma", "property": "surface energy and work function", "of": {"face": "(0 0 1)", "terminations": ["2 Sb, with Zr at 0.30 Å beneath it as cut", "Sb, with Zr at 0.62 Å beneath it as cut"]}, "method": {"name": "r²SCAN on a slab", "program": "dft", "known_error": "In our r²SCAN tests, work functions were 0.2 eV too low on average and up to 0.7 (37 faces of 16 crystals), and five elements' mean surface energies within 21% of measurement; compounds' are untested."}, "notes": ["The surface stress is rough: in our test on one face of a metal, it went from 0.8 to 1.9 N/m with the mesh and the thickness.", "The cut parts a slightly buckled plane of atoms, and a face that ends in the whole plane can have very different values.", "The cut breaks 21.9 Zr–Sb (2.83 to 3.15 Å) and 12.5 Zr–Zr (3.08 to 3.77 Å) bonds per nm², for the two new faces together.", "The slab's two sides differ, so its energy and stress are their means, and any pair of numbers is in the order of the terminations.", "The slab is bare and stoichiometric. A learned potential (PET-OMat) chose its cut and starting positions, from which r²SCAN relaxed it, with its middle held. A reconstruction may have been missed, and no other thickness was tried.", "The values leave out spin–orbit coupling."], "structure": {"cell": {"a": 10.848, "b": 8.837, "c": 7.609}, "sites": [["Zr", "4c", 0.0037, 0.25, 0.0276], ["Zr", "4c", 0.2342, 0.25, 0.3187], ["Zr", "4c", 0.2892, 0.25, 0.8297], ["Zr", "8d", 0.0539, 0.0558, 0.6996], ["Sb", "4c", 0.4761, 0.25, 0.0893], ["Sb", "8d", 0.1779, 0.5084, 0.0664]], "relaxed_in": "r²SCAN", "starting_structure": "a calculated one from the Materials Project", "slab": {"atoms": 64, "thickness_A": 15.2, "surface_cell": {"a": 8.84, "b": 10.85, "gamma": 90.0}}}, "values": {"mean_surface_energy_J_per_m2": 1.46, "work_function_eV": [4.06, 3.85], "mean_tensile_surface_stress_averaged_over_directions_N_per_m": 1.3, "outer_atoms_move_out_from_slab_middle_A": [{"Sb": -0.17}, {"Sb": 0.11}]}, "ground_state": {"method": "r²SCAN", "program": "dft", "energy_above_hull_meV_per_atom": 12, "magnetic_order": "none"}, "notes_on_the_results": {"notes": ["Another cut of this face gives 1.5 J/m², as the mean of its two sides."]}, "run_times": {"this_property": ["The learned potential PET-OMat, first guess at the structure, which DFT may not use (32 atoms): 6 s on 4 vCPUs (AMD EPYC).", "The learned potential PET-OMat, screening and relaxations of candidate slabs, 4 runs: from 64 s (at most 112 atoms, 1 face) to 4.2 min (at most 112 atoms, 12 faces) on 16 vCPUs (AMD EPYC), summing to 8.9 min.", "r²SCAN relaxation in a fixed cell, 5 runs (cell with vacuum): from 55 s (32 atoms, 25 k-points, 7 steps) to 4.5 min (64 atoms, 20 k-points, 6 steps) on 16 vCPUs (AMD EPYC), summing to 12 min.", "r²SCAN single point, 8 runs: from 51 s (32 atoms, 315 k-points) to 2.7 min (64 atoms, 35 k-points, cell with vacuum) on 16 vCPUs (AMD EPYC), summing to 11 min.", "Together these used 8.5 vCPU-hours.", "These runs were for 5 cuts of its faces together."]}}